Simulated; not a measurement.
{"formula": "Ni3Se4", "space_group": "C2/m", "property": "relaxed structure and formation energy", "method": {"name": "r²SCAN", "program": "dft", "known_error": "On magnetic metals in our tests, it missed measured formation enthalpies by 0.08 eV per atom and volumes by 2% on average. Its competing phases and elements may have used any of our builds. Put on one zero, their energies agreed within 0.13 meV per atom in nine of ten, but about one magnetic run in fifty ended in another state."}, "notes": ["The hull is built from a list of measured and predicted phases of these elements, in the same method. Most of those were relaxed by a learned potential and then loosely by DFT, which in a few left the potential's cell as it was.", "In our tests the cohesive energies of 22 transition metals missed by 0.4 eV per atom on average, and a compound carries its elements' errors in proportion.", "The states at the Fermi level are averaged over about 0.1 eV.", "A label such as Ni1 counts that element's sites, in the structure's order.", "The formation energy is relative to ferromagnetic fcc Ni and trigonal Se.", "A real form can lie above another if it is made at high pressure or temperature. DFT can also misrank two forms, as r²SCAN puts rutile above anatase, and hcp Co above bcc.", "Without a U, r²SCAN can turn an insulating sulfide or selenide with moments into a metal, as r²SCAN did GaV₄S₈ in our tests, though most such metals had no gap in HSE06 either.", "r²SCAN can give a metal moments that are too large, or that the real one lacks, and can choose the wrong order."], "values": {"formation_energy_eV_per_atom": -0.327, "energy_above_hull_meV_per_atom": 40, "cohesive_energy_eV_per_atom": 3.77, "band_gap_eV": 0.0, "states_at_fermi_level_per_eV_per_atom": 0.42, "unenhanced_sommerfeld_coefficient_mJ_per_K2_per_mol_of_atoms": 0.98, "density_g_per_cm3": 6.87, "volume_Å3_per_atom": 16.98, "magnetic_order": "ferrimagnetic", "kind_of_order_is_decided_in_this_method": true, "net_moment_μB_per_formula_unit": 0.39, "dimensions_of_bonding": 3, "is_polar": false, "nearest_neighbours_Å": {"Ni–Se": 2.4}, "neighbours": {"Ni1": "6 Se (2 at 2.48 and 4 at 2.49 Å) and 2 Ni at 2.73 Å [NiSe₆ octahedron, angles 86 to 94°]", "Ni2": "6 Se (2 at 2.40, 2 at 2.45 and 2 at 2.51 Å) and 1 Ni at 2.73 Å [NiSe₆ octahedron, angles 81 to 98°]", "Se1": "4 Ni (2 at 2.40, 1 at 2.45 and 1 at 2.48 Å)", "Se2": "5 Ni (1 at 2.45, 2 at 2.49 and 2 at 2.51 Å)"}, "lowest_mixture_of_other_formulas": [{"formula": "Ni5Se8", "space_group": "F-43m", "share_of_atoms": 0.619, "formation_energy_eV_per_atom": -0.335, "structure_is_from": "Alexandria"}, {"formula": "NiSe", "space_group": "P6_3/mmc", "share_of_atoms": 0.381, "formation_energy_eV_per_atom": -0.348, "structure_is_from": "the Materials Project"}], "energy_above_that_mixture_meV_per_atom": 12}, "measured": ["Measured at an unlisted temperature: a = 12.142 Å, b = 3.633 Å, c = 6.190 Å and β = 120.61° (Neues Jahrbuch für Mineralogie, Abhandlungen 94, 1147, 1960; COD 9009244). The relaxed volume is 1.1% larger. In the measured cell, the relaxed fractional coordinates put every atom within 0.14 Å of its measured place. One Ni atom's 2 nearest Ni in the measured crystal lie at a mean of 2.61 Å, and in the relaxed one the same atoms lie at a mean of 2.73 Å. Either the calculation or the measurement may be at fault, since published coordinates are often much less sure than the cell.", "Measured: band gap 0 eV (metallic, no gap).", "Measured: density 6.96 g/cm³ (wilkmanite, X-ray density).", "Measured: volume 16.79 Å³/atom (diffraction)."], "structure": {"cell": {"a": 12.334, "b": 3.637, "c": 6.22, "beta": 121.59}, "sites": [["Ni", "2a", 0, 0, 0], ["Ni", "4i", 0.2598, 0, 0.2464], ["Se", "4i", 0.1218, 0, 0.7851], ["Se", "4i", 0.3663, 0, 0.7075]], "relaxed_in": "r²SCAN", "before_relaxation": {"source": "a measured one from the Crystallography Open Database", "space_group": "C2/m", "cell": {"a": 12.142, "b": 3.633, "c": 6.19, "beta": 120.61}, "sites": [["Ni", "2a", 0, 0, 0], ["Ni", "4i", 0.25, 0, 0.25], ["Se", "4i", 0.1247, 0, 0.7913], ["Se", "4i", 0.3753, 0, 0.7087]]}}, "notes_on_the_results": {"notes": ["DFT reaches this structure both by itself and after a learned potential has taken the relaxation's first steps. No distortion of lower symmetry was looked for, except any that an order of spins or orbitals brings, so the crystal may be unstable against one.", "Through its 6 Se, Ni1 shares faces with 2 Ni, edges with 2 Ni, and corners with 12 Ni (Ni–Se–Ni 127 to 131°). Through its 6 Se, Ni2 shares a face with 1 Ni, edges with 6 Ni, and corners with 6 Ni (Ni–Se–Ni 127 to 131°).", "The crystal lies 40 meV per atom above another structure of this formula, one from the Materials Project in space group Fd-3m. That structure has a formation energy of −0.368 eV per atom and 17.5 Å³ per atom, and is listed with 14 atoms in its primitive cell. On its own mesh of k-points, that structure's gap is zero in r²SCAN (a full calculation may find another magnetic order, and a gap that differs by about 1 eV).", "The relaxed crystal is itself among the listed phases, one from the Materials Project, and the Materials Project or the COD lists a sample in its space group."]}, "run_times": {"relaxation_and_ground_state": ["r²SCAN single point, 2 runs (7 atoms, 96 k-points, spin-polarised): 2.7 min each on 4 vCPUs (AMD EPYC).", "r²SCAN single point, 6 runs (spin-polarised, light settings): from 1.9 min (7 atoms, 384 k-points) to 5.6 min (14 atoms, 240 k-points) on 16 vCPUs (AMD EPYC), summing to 24 min.", "r²SCAN relaxation, 2 runs (7 atoms, spin-polarised): 11 s (135 k-points, 4 steps) and 24 s (320 k-points, 7 steps) on 16 vCPUs (AMD EPYC).", "r²SCAN single point (7 atoms, 384 k-points, light settings): 14 s on 4 vCPUs (AMD EPYC).", "r²SCAN single point, 10 runs (spin-polarised): from 5 s (7 atoms, 384 k-points, light settings) to 18 s (14 atoms, 240 k-points, light settings) on 16 vCPUs (AMD EPYC), summing to 2.1 min.", "r²SCAN single point with band energies (7 atoms, 768 k-points, bands at 541 k-points, spin-polarised): 32 s on 16 vCPUs (AMD EPYC).", "Together these used 7.5 vCPU-hours."]}}